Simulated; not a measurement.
{"formula": "ZrSe2", "space_group": "P6_3mc", "property": "second-order optical susceptibility", "method": {"name": "r²SCAN perturbation theory to third order, for the electrons at low frequency with the ions held, on the structure from r²SCAN+rVV10", "program": "The DFT code, with our own scripts for the figures over directions", "known_error": "In our tests on CdTe, ZnGeP₂, GaAs and ZnO, whose gaps in r²SCAN are under 1.5 eV, the largest entries were 1.2, 1.2, 1.35 and 3.2 times those measured with infrared light (ZnO's by Zu et al., arXiv:2304.14532), and a smaller entry was far rougher."}, "notes": ["The response has local fields but no excitons, and keeps r²SCAN's own gap, which is about 0.8 eV on its k-mesh, though a mesh can miss the band edges.", "d is half of χ⁽²⁾, in Voigt's notation with x along a and z along c. Symmetry, and Kleinman's at low frequency, gives the entries that aren't listed, and all change sign in the inverted crystal.", "A powder's d is Kurtz and Perry's root mean square over orientations, which ignores phase matching. The largest d is a size, without its sign."], "caution": "The crystal's structure or ground state is in some doubt; see the notes after the results.", "values": {"powder_d_pm_per_V": 12.1, "largest_d_with_pump_and_harmonic_polarised_alike_pm_per_V": 29.6, "light_polarised_for_that_d": "along c", "d_pm_per_V": {"d33": -29.6, "d31": 2.71}, "refractive_indices_for_light_polarised": {"across c": 3.524, "along c": 2.4}, "miller_ratio_pm_per_V": 0.016}, "structure": {"cell": {"a": 3.791, "c": 12.539}, "sites": [["Zr", "2b", "1/3", "2/3", 0], ["Se", "2a", 0, 0, 0.1252], ["Se", "2b", "1/3", "2/3", 0.3752]], "relaxed_in": "r²SCAN+rVV10", "starting_structure": "a calculated one from the Open Quantum Materials Database"}, "ground_state": {"method": "r²SCAN+rVV10", "program": "dft", "energy_above_hull_meV_per_atom": 6, "magnetic_order": "none"}, "notes_on_the_results": {"notes": ["Miller's ratio is the powder's d over the cube of the mean linear susceptibility. The run bounds its own numerical error at 0.01 pm/V in an entry of d.", "The remaining notes are on the crystal's structure and ground state.", "The crystal's relaxation began in space group Cmc2_1 with 6 atoms in the primitive cell, and ended within 0.03 Å of the higher symmetry of space group P6_3mc.", "The crystal lies 6 meV per atom above another structure of this formula, one from the Materials Project in space group P-3m1.", "At its size, the gap in r²SCAN+rVV10 is typically 20 to 40% too narrow, by our tests, and can be under half the real one."]}, "run_times": {"this_property": ["r²SCAN DFPT Raman tensors and χ⁽²⁾ with their ground state (6 atoms, 72 k-points, 1,734-point k-mesh for the density and further k-points of its own for the field's response): 5.9 min on 16 vCPUs (AMD EPYC)."]}}